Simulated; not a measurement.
{"formula": "Sr2Ni4Ga3Sn", "space_group": "P-4m2", "property": "electric field gradients and quadrupole couplings", "method": {"name": "r²SCAN", "program": "our DFT code", "known_error": "In our tests on 74 crystals, 83 quadrupole couplings of various elements lay typically 10% from the measured ones, and within 25% four times in five, though small ones can be far off."}, "notes": ["The gradients are for atoms at rest. Vzz is the tensor's principal value of largest size. A coupling is the size of eQVzz/h, for the isotope's tabulated quadrupole moment Q (Stone, IAEA, INDC(NDS)-0833, 2021). A site's number counts its element's sites in the structure's order.", "Spin–orbit coupling is left out, which can move the gradients at and beside Sn. In our tests it moved some heavy elements' by next to nothing, and Bi's in Bi₂Se₃ by over half."], "caution": "Some of these results are doubtful; see the notes after them.", "structure": {"cell": {"a": 4.31, "c": 9.876}, "sites": [["Sr", "2g", 0, 0.5, 0.2367], ["Ni", "1a", 0, 0, 0], ["Ni", "1b", 0.5, 0.5, 0], ["Ni", "2g", 0, 0.5, 0.6373], ["Ga", "1c", 0.5, 0.5, 0.5], ["Ga", "2g", 0, 0.5, 0.8886], ["Sn", "1d", 0, 0, 0.5]], "relaxed_in": "r²SCAN", "starting_structure": "a guess, made by putting other elements into a known structure and scaling its cell"}, "values": {"sites": {"Sr": {"Vzz_1e21_V_per_m2": 1.17, "asymmetry": 0.25, "isotope": "87Sr", "quadrupole_coupling_size_MHz": 8.59, "highest_NQR_line_MHz": 1.43}, "Ni1": {"Vzz_1e21_V_per_m2": 1.8, "asymmetry": 0.0, "isotope": "61Ni", "quadrupole_coupling_size_MHz": 7.04, "highest_NQR_line_MHz": 3.52}, "Ni2": {"Vzz_1e21_V_per_m2": 1.81, "asymmetry": 0.0, "isotope": "61Ni", "quadrupole_coupling_size_MHz": 7.08, "highest_NQR_line_MHz": 3.54}, "Ni3": {"Vzz_1e21_V_per_m2": 1.39, "asymmetry": 0.17, "isotope": "61Ni", "quadrupole_coupling_size_MHz": 5.46, "highest_NQR_line_MHz": 2.74}, "Ga1": {"Vzz_1e21_V_per_m2": -2.54, "asymmetry": 0.0, "Vzz_axis": "along c", "isotope": "69Ga", "quadrupole_coupling_size_MHz": 10.5, "highest_NQR_line_MHz": 5.24}, "Ga2": {"Vzz_1e21_V_per_m2": -1.61, "asymmetry": 0.03, "Vzz_axis": "along c (towards a neighbouring Ni)", "isotope": "69Ga", "quadrupole_coupling_size_MHz": 6.67, "highest_NQR_line_MHz": 3.33}, "Sn": {"Vzz_1e21_V_per_m2": -10.4, "asymmetry": 0.0}}}, "ground_state": {"method": "r²SCAN", "program": "our DFT code", "energy_above_hull_meV_per_atom": 118, "magnetic_order": "none"}, "notes_on_the_results": {"notes": ["By Löwdin's projections, Ga1's p orbital along the axis of Vzz holds 0.83 electrons, and the two across it 0.72 each on average; Ga2's p orbital along the axis of Vzz holds 0.86 electrons, and the two across it 0.80 each on average. These counts move charge from anions to cations, so they compare only between sites with like neighbours, and to about 0.03 electron. In our tests an imbalance of under 0.2 electron followed the gradient poorly.", "The gradient at Ni1, Ni2 and Ni3 is less sure than the known error says. In our repeats of gradients over 0.3 × 10²¹ V/m² that passed our other checks, our DFT code's and VASP's sizes differed by over a quarter at 17 of 48 sites of Ni and 12 of 44 of Ir, against 4% of all others.", "At Sr, Ni1, Ni2, Ni3 and Sn, a coarser mesh of k-points may change the gradient by up to a quarter, or by 0.04 × 10²¹ V/m² where it is small."]}, "run_times": {"this_property": ["Our DFT code, r²SCAN single point with electric field gradients (10 atoms, 2,250 k-points): 36 s on 16 vCPUs (AMD EPYC).", "Our DFT code, r²SCAN single point with electric field gradients (10 atoms, 1,024 k-points): 78 s on 4 vCPUs (AMD EPYC).", "Our DFT code, r²SCAN single point (10 atoms, 486 k-points): 63 s on 4 vCPUs (AMD EPYC).", "Together these used 19 vCPU-minutes."]}}